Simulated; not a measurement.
{"material": "amorphous SiO₂/largely crystalline HfO₂ with an oxide layer of 75% Yb and 25% Ta", "family": "dipole layers between amorphous silica and largely crystalline hafnia", "design": {"dopant": "Yb", "codopant": "Ta", "share": 25}, "added_cations_1e14_per_cm2": {"Ta": 1.81, "Yb": 5.44}, "method": "Learned potentials made this structure. NEP89 quenched the two films, and PET-MAD relaxed them, and then, with every mass set to 25 u, melted the middle of the stack at 5000 K, held it at 3200 K for 4.5 ps, cooled it to 1400 K in 9 ps and then to 100 K, and relaxed it. r²SCAN in VASP at 420 eV (PAW, Γ point, dipole correction) then relaxed it for up to 12 steps, towards 0.12 eV/Å. Atoms tagged 0 stayed where the potentials put them, and those tagged 2 moved as one body. A threshold shift is the vacuum step of a blank, which is the same stack with a layer of HfO₂, less this stack's. The learned potential is poor for open 4f shells, so it melted Lu in place of Yb, and only the DFT relaxation tells the two apart. There Yb is trivalent, with its 4f electrons held in the core, so their levels are left out of the gap. Our DFT code has no PAW file of Eu, Gd or Yb with 4f in the core, so VASP calculated these cells. The undoped ones are our DFT code's.", "check_against_measurements": "This method missed its check: for six elements, differences between mean shifts were 0.32 V off, where 0.25 was allowed and predicting no change gives 0.44. That supports a large change's direction, and not its size. The other quantities are unchecked. No measured shift was compared for Yb.", "limits": "There is no silicon channel, gate metal or fixed charge, and the layer was put at the interface by hand. The potentials have no explicit long-range electrostatics. PET-MAD's energies favour large dipoles more than r²SCAN's do, so it probably exaggerates differences between layers. The slab's free faces can set its gap. The melt's height is fixed by an assumed volume for each oxide, which the added thickness mostly repeats.", "note": "This is one small glass. Its step scatters from glass to glass by 0.6 to 1.2 V, depending on the layer, so only the mean of many is a prediction. A state's shares are of its weight inside VASP's PAW spheres, and another division would give other shares.", "zero_of_the_shifts": "The blank only adds HfO₂ to HfO₂, which should shift nothing, yet its vacuum step lies 0.26 ± 0.05 V from that of the stack with no layer, for an unknown cause. So the zero of these shifts is unsure by about that much, and those from the blank were mostly more negative than the measured ones.", "threshold_shift_of_all_cells_V": {"mean": 0.003, "standard_error": 0.075, "cells": 128, "mean_from_the_stack_with_no_layer": 0.268}, "r2SCAN": {"vacuum_step_hafnia_less_silica_eV": -0.334, "slab_gap_eV": 3.863, "highest_filled_state_shares": {"O": 0.94, "Si": 0.0, "Hf": 0.06, "Ta": 0.0, "Yb": 0.0}, "lowest_empty_state_shares": {"O": 0.14, "Si": 0.01, "Hf": 0.07, "Ta": 0.72, "Yb": 0.06}, "threshold_shift_V": -0.956, "largest_force_left_eV_per_angstrom": 0.235, "dopants": {"Ta": {"effective_coordination_number": 4.59, "oxygen_bond_angstrom": 1.919, "share_of_its_oxygens_on_Si": 0.11, "share_of_its_oxygens_on_Hf": 0.56}, "Yb": {"effective_coordination_number": 5.29, "oxygen_bond_angstrom": 2.203, "share_of_its_oxygens_on_Si": 0.32, "share_of_its_oxygens_on_Hf": 0.64}}, "Si_O_Si_bridges": 44, "oxygens_on_one_Si": 8, "O_O_bonds": 0}, "structure_from_the_learned_potentials": {"cell_angstrom": [10.5, 10.5, 29.0], "elements": "O Si O Si O O O Si Si Si Si O O O O O O O Si O O O O O O O O Si Si O O O Si Si Si Si O O O O O Si O Si Si O O Si O O O Si Si Si O O Si O O O O O O O O O O Si Si O O Si O O O Hf Hf O O O O Hf Hf O O Hf O O O Hf Hf O Hf O O O O O O Hf Hf Hf O Hf Hf O O O O O O O O O Hf Hf Hf O O O O Hf Hf O O O Hf O O Hf O Hf Hf O Hf O O O O Hf O O O O O O Ta O O Yb O Yb O O O Yb O Yb O Ta O O Yb Yb O O", "tags": "0001110010001000011100110010001011000011000011100001111111001111101111101221112211222212211111211122221112111111111222212222221111212121221222221111111111111111111111", "positions_angstrom": [[5.39, 8.342, 5.732], [2.246, 3.444, 5.816], [2.34, 6.485, 7.8], [2.54, 9.421, 11.158], [9.02, 5.412, 10.448], [7.732, 5.513, 13.076], [1.194, 2.421, 5.098], [0.856, 8.887, 6.314], [7.806, 4.487, 9.972], [4.861, 2.137, 6.43], [2.404, 6.354, 6.171], [0.125, 1.775, 7.423], [9.65, 9.254, 10.43], [1.341, 10.381, 5.877], [5.27, 7.155, 8.048], [6.27, 3.005, 6.442], [5.158, 4.375, 8.291], [3.569, 3.092, 10.287], [2.518, 1.97, 10.855], [6.097, 7.382, 12.26], [3.773, 2.955, 5.523], [7.704, 4.504, 8.326], [10.389, 7.629, 12.643], [4.013, 4.077, 15.934], [3.962, 6.274, 5.802], [1.108, 8.76, 7.912], [2.362, 8.325, 9.982], [6.443, 4.4, 7.295], [5.823, 9.786, 6.346], [7.312, 9.922, 5.757], [7.65, 0.372, 10.28], [1.628, 7.661, 5.576], [6.375, 5.775, 12.247], [7.125, 1.805, 10.781], [0.986, 2.712, 8.403], [5.941, 8.342, 8.903], [6.418, 5.698, 6.303], [5.719, 9.681, 7.974], [3.146, 0.435, 10.973], [1.192, 9.688, 12.002], [4.353, 1.982, 7.982], [0.433, 1.247, 5.92], [5.031, 0.62, 5.872], [8.786, 10.09, 6.31], [10.122, 9.134, 12.02], [5.119, 8.643, 10.253], [3.537, 8.571, 12.235], [1.553, 7.498, 8.814], [9.752, 8.802, 6.046], [9.444, 0.815, 5.458], [1.853, 4.984, 5.481], [0.973, 3.91, 12.671], [0.061, 5.155, 10.07], [5.164, 8.613, 11.857], [9.222, 9.993, 13.014], [1.89, 2.512, 12.275], [5.678, 0.86, 13.332], [5.939, 2.315, 9.854], [0.121, 3.906, 9.051], [8.699, 10.322, 7.925], [7.524, 8.35, 9.259], [6.495, 5.126, 10.75], [5.105, 5.212, 13.102], [0.439, 6.602, 9.483], [1.445, 1.803, 9.656], [2.088, 3.343, 7.415], [1.03, 4.794, 11.284], [8.439, 9.718, 9.438], [4.707, 3.031, 9.134], [8.185, 3.015, 10.585], [6.627, 1.82, 12.345], [5.295, 6.881, 6.446], [6.524, 7.529, 20.291], [7.993, 0.418, 23.898], [7.665, 9.168, 22.084], [7.091, 5.728, 19.54], [0.437, 8.761, 16.373], [0.977, 7.269, 20.285], [10.434, 0.423, 23.847], [5.136, 9.175, 21.888], [1.133, 0.475, 20.176], [8.313, 3.694, 14.119], [1.302, 3.918, 22.373], [2.742, 3.917, 23.9], [5.183, 7.423, 23.846], [9.138, 5.668, 23.473], [8.966, 5.191, 19.39], [7.993, 3.918, 23.902], [2.415, 2.168, 22.085], [0.131, 2.287, 19.802], [0.291, 9.026, 19.635], [6.221, 6.88, 15.533], [3.706, 5.541, 19.389], [6.501, 3.84, 20.262], [2.743, 0.417, 23.899], [3.733, 7.538, 19.87], [10.377, 7.654, 18.044], [7.724, 6.966, 17.93], [7.665, 2.17, 22.086], [3.887, 5.668, 23.474], [3.888, 9.167, 23.473], [6.552, 3.92, 22.374], [9.226, 4.899, 15.208], [10.323, 2.558, 16.614], [5.026, 8.921, 19.797], [2.415, 9.168, 22.085], [0.967, 4.017, 20.179], [7.59, 10.072, 16.905], [1.871, 9.255, 14.917], [4.059, 0.36, 19.519], [0.205, 4.395, 17.326], [9.074, 9.9, 19.337], [3.727, 3.46, 19.501], [9.106, 2.128, 18.487], [5.234, 2.297, 19.771], [1.302, 0.418, 22.374], [9.139, 2.169, 23.475], [10.434, 3.924, 23.843], [10.388, 2.175, 21.889], [8.784, 8.37, 15.57], [7.993, 7.418, 23.899], [1.303, 7.418, 22.371], [9.138, 9.168, 23.474], [2.742, 7.417, 23.897], [10.387, 9.178, 21.887], [10.386, 5.677, 21.888], [7.739, 0.631, 18.575], [1.594, 9.458, 17.995], [1.334, 2.731, 15.363], [0.282, 5.747, 18.946], [2.415, 5.667, 22.085], [2.582, 0.631, 18.253], [6.552, 7.418, 22.373], [6.112, 1.944, 17.95], [6.552, 0.418, 22.373], [0.653, 6.966, 15.36], [7.665, 5.668, 22.087], [10.434, 7.423, 23.844], [6.524, 0.446, 20.185], [3.888, 2.167, 23.475], [5.137, 2.174, 21.891], [5.183, 3.922, 23.846], [5.184, 0.42, 23.845], [5.136, 5.677, 21.889], [5.603, 8.765, 17.851], [1.588, 4.973, 13.722], [5.062, 5.386, 15.021], [10.451, 0.272, 16.079], [4.223, 1.384, 13.792], [8.574, 0.093, 14.945], [3.445, 1.015, 16.508], [5.269, 2.213, 16.003], [6.486, 0.787, 14.722], [3.474, 6.437, 14.99], [2.298, 5.712, 18.057], [1.898, 4.917, 15.954], [8.724, 2.193, 15.408], [1.988, 7.417, 13.77], [9.969, 3.412, 12.962], [7.023, 8.128, 16.798], [6.398, 3.874, 15.028], [1.224, 2.052, 18.116], [2.288, 0.906, 14.708], [9.234, 6.744, 14.266], [5.389, 5.571, 18.446], [5.714, 9.926, 12.569]]}, "structure_after_r2SCAN": {"cell_angstrom": [10.5, 10.5, 29.0], "elements": "O Si O Si O O O Si Si Si Si O O O O O O O Si O O O O O O O O Si Si O O O Si Si Si Si O O O O O Si O Si Si O O Si O O O Si Si Si O O Si O O O O O O O O O O Si Si O O Si O O O Hf Hf O O O O Hf Hf O O Hf O O O Hf Hf O Hf O O O O O O Hf Hf Hf O Hf Hf O O O O O O O O O Hf Hf Hf O O O O Hf Hf O O O Hf O O Hf O Hf Hf O Hf O O O O Hf O O O O O O Ta O O Yb O Yb O O O Yb O Yb O Ta O O Yb Yb O O", "tags": "0001110010001000011100110010001011000011000011100001111111001111101111101221112211222212211111211122221112111111111222212222221111212121221222221111111111111111111111", "positions_angstrom": [[5.39, 8.342, 5.732], [2.246, 3.444, 5.816], [2.34, 6.485, 7.8], [2.61, 9.385, 11.134], [9.05, 5.381, 10.461], [7.831, 5.345, 13.032], [1.194, 2.421, 5.098], [0.856, 8.887, 6.314], [7.859, 4.429, 9.964], [4.861, 2.137, 6.43], [2.404, 6.354, 6.171], [0.125, 1.775, 7.423], [9.725, 9.129, 10.353], [1.341, 10.381, 5.877], [5.27, 7.155, 8.048], [6.27, 3.005, 6.442], [5.158, 4.375, 8.291], [3.651, 3.054, 10.294], [2.606, 1.899, 10.798], [6.033, 7.174, 12.257], [3.773, 2.955, 5.523], [7.704, 4.504, 8.326], [10.659, 7.481, 12.494], [4.189, 3.751, 15.886], [3.962, 6.274, 5.802], [1.108, 8.76, 7.912], [2.408, 8.28, 9.969], [6.443, 4.4, 7.295], [5.823, 9.786, 6.346], [7.312, 9.922, 5.757], [7.728, 0.299, 10.28], [1.628, 7.661, 5.576], [6.436, 5.59, 12.259], [7.197, 1.741, 10.734], [0.986, 2.712, 8.403], [5.941, 8.342, 8.903], [6.418, 5.698, 6.303], [5.719, 9.681, 7.974], [3.252, 0.373, 10.89], [1.24, 9.726, 11.91], [4.353, 1.982, 7.982], [0.433, 1.247, 5.92], [5.031, 0.62, 5.872], [8.786, 10.09, 6.31], [10.253, 8.977, 11.931], [5.149, 8.586, 10.265], [3.586, 8.524, 12.223], [1.553, 7.498, 8.814], [9.752, 8.802, 6.046], [9.444, 0.815, 5.458], [1.853, 4.984, 5.481], [1.085, 3.792, 12.59], [0.095, 5.146, 10.082], [5.22, 8.485, 11.862], [9.268, 9.705, 12.946], [1.969, 2.414, 12.202], [5.847, 0.693, 13.294], [6.019, 2.253, 9.785], [0.121, 3.906, 9.051], [8.699, 10.322, 7.925], [7.533, 8.317, 9.219], [6.524, 5.0, 10.738], [5.225, 4.917, 13.109], [0.448, 6.588, 9.473], [1.519, 1.784, 9.607], [2.088, 3.343, 7.415], [1.116, 4.752, 11.244], [8.49, 9.651, 9.421], [4.77, 3.008, 9.136], [8.261, 2.945, 10.53], [6.694, 1.712, 12.289], [5.295, 6.881, 6.446], [6.886, 7.086, 20.136], [8.397, -0.028, 23.735], [8.069, 8.722, 21.922], [7.405, 5.296, 19.362], [0.676, 8.448, 16.279], [1.355, 6.86, 20.137], [10.838, -0.024, 23.684], [5.54, 8.728, 21.725], [1.548, 0.06, 20.035], [8.474, 3.505, 14.124], [1.706, 3.472, 22.21], [3.146, 3.47, 23.737], [5.587, 6.976, 23.684], [9.542, 5.222, 23.31], [9.279, 4.808, 19.274], [8.397, 3.472, 23.739], [2.819, 1.722, 21.923], [0.442, 1.839, 19.665], [0.656, 8.624, 19.498], [6.44, 6.6, 15.42], [4.034, 5.095, 19.239], [6.838, 3.407, 20.11], [3.147, -0.029, 23.736], [4.1, 7.067, 19.732], [10.683, 7.299, 17.948], [8.022, 6.555, 17.778], [8.069, 1.723, 21.923], [4.291, 5.221, 23.312], [4.292, 8.72, 23.31], [6.956, 3.473, 22.212], [9.325, 4.758, 15.174], [10.59, 2.212, 16.541], [5.364, 8.469, 19.668], [2.819, 8.722, 21.922], [1.287, 3.564, 20.019], [7.875, 9.736, 16.812], [2.101, 8.947, 14.842], [4.42, -0.083, 19.408], [0.46, 4.056, 17.204], [9.524, 9.662, 19.184], [4.057, 2.995, 19.333], [9.402, 1.806, 18.375], [5.569, 1.857, 19.654], [1.705, -0.028, 22.211], [9.543, 1.722, 23.312], [10.838, 3.477, 23.681], [10.792, 1.729, 21.726], [9.056, 8.089, 15.44], [8.397, 6.972, 23.736], [1.706, 6.972, 22.208], [9.542, 8.722, 23.311], [3.146, 6.97, 23.735], [10.79, 8.731, 21.725], [10.79, 5.23, 21.725], [8.073, 0.288, 18.456], [1.909, 9.107, 17.842], [1.568, 2.447, 15.262], [0.602, 5.341, 18.884], [2.819, 5.22, 21.922], [2.894, 0.25, 18.215], [6.956, 6.972, 22.211], [6.446, 1.568, 17.844], [6.956, -0.029, 22.21], [0.869, 6.693, 15.255], [8.069, 5.221, 21.924], [10.838, 6.977, 23.681], [6.904, 0.026, 20.049], [4.292, 1.721, 23.312], [5.541, 1.727, 21.728], [5.587, 3.476, 23.683], [5.587, -0.027, 23.683], [5.54, 5.23, 21.727], [5.915, 8.371, 17.743], [1.751, 4.797, 13.657], [5.25, 5.093, 15.03], [10.694, -0.024, 15.954], [4.378, 1.153, 13.766], [8.774, -0.154, 14.892], [3.697, 0.688, 16.456], [5.466, 1.927, 15.996], [6.703, 0.615, 14.659], [3.669, 6.16, 14.993], [2.591, 5.292, 17.968], [2.111, 4.593, 15.867], [9.016, 1.964, 15.283], [2.248, 7.121, 13.727], [10.068, 3.345, 12.877], [7.332, 7.762, 16.676], [6.59, 3.591, 15.02], [1.5, 1.638, 17.98], [2.493, 0.594, 14.714], [9.49, 6.509, 14.105], [5.694, 5.112, 18.248], [5.883, 9.748, 12.554]]}, "run_times": ["melt and quench of 2 cells with the learned potential PET-MAD, 64 runs (166 atoms): 2,061 to 5,567 s each on 4 vCPUs (AMD EPYC, Intel Xeon).", "r²SCAN relaxation in VASP, 128 runs (166 atoms): 935 to 7,889 s each on 16 vCPUs (AMD EPYC, Intel Xeon).", "HSE06 single point in VASP, 4 runs (166 atoms): 1,552 to 1,945 s each on 16 vCPUs (AMD EPYC)."]}